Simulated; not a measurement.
{"formula": "AcHfIrO6", "space_group": "P312", "property": "magnetic ground state among collinear orders", "method": {"name": "r²SCAN", "program": "dft", "known_error": "On insulators without a U in our tests, it told rightly whether a magnet has a net moment or is an antiferromagnet in 124 of 135, missed measured ordered moments by 0.4 μB on average, and gave an order to 9 of 22 that really have none."}, "notes": ["The moments are spins alone, and a site's is that within a sphere whose radius is about 0.4 of its atom's shortest bond. That holds only a third to three quarters of a 4d or 5d ion's spin.", "The values with spin–orbit coupling rest on a further run, with no atom moved and the spins started along c. All the others leave it out.", "The magnetic orders were compared without spin–orbit coupling, which is strong on Ir, and can change which is lowest."], "caution": "Some of these results are doubtful; see the notes after them.", "values": {"magnetic_order": "antiferromagnetic", "kind_of_order_is_decided_in_this_method": true, "net_moment_μB_per_formula_unit": 0.0, "site_moments_μB": {"Ir": [0.84, -0.84], "O": [0.19, -0.19, 0.08, -0.08, 0.04, -0.04]}, "with_spin_orbit": {"sizes_of_spin_moments_μB": {"Ir": 0.76, "O": {"from": 0.04, "to": 0.17}}}, "without_it_on_the_same_k_points": {"sizes_of_spin_moments_μB": {"Ir": 0.84, "O": {"from": 0.04, "to": 0.19}}}, "list_of_orders_from_another_structure_or_filling": [{"order": "the ground state's order (spins opposed in none of the Ir–Ir pairs at 5.30 Å, none at 5.35 Å and all at 5.42 Å)", "energy_meV_per_magnetic_atom": -5.2}, {"order": "spins opposed in all of the Ir–Ir pairs at 5.30 Å, half at 5.35 Å and all at 5.42 Å", "energy_meV_per_magnetic_atom": -4.1}, {"order": "spins opposed in all of the Ir–Ir pairs at 5.30 Å, half at 5.35 Å and none at 5.42 Å", "energy_meV_per_magnetic_atom": -3.5}, {"order": "parallel spins", "energy_meV_per_magnetic_atom": 0}]}, "structure": {"cell": {"a": 5.333, "c": 5.417}, "sites": [["Ac", "1a", 0, 0, 0], ["Hf", "1d", "1/3", "2/3", 0.5], ["Ir", "1f", "2/3", "1/3", 0.5], ["O", "6l", 0.3766, 0.0152, 0.707]], "relaxed_in": "r²SCAN", "starting_structure": "a calculated one from the Alexandria database"}, "ground_state": {"method": "r²SCAN", "program": "dft", "energy_above_hull_meV_per_atom": 72}, "notes_on_the_results": {"notes": ["By their coarse meshes of k-points, the list's energies can be several meV off.", "The runs in the list of orders had another structure, spin state or filling of the orbitals than the ground state, so their energies don't measure the coupling of its spins.", "Spins are parallel out to 5.33 Å, and opposed in all of the Ir–Ir pairs at 5.42 Å and in all at 7.60 Å. The spins form alternating (001) layers, 5.4 Å apart.", "This is the lowest state found from 22 collinear starts. The list's distances and energies, per Ir, are from rougher runs with fewer k-points, on one structure close to the final one. With the two compared states relaxed and with the full k-points, this state lies 5.1 meV per Ir below parallel spins. The list leaves out further states, from +1.9 up.", "Parallel spins gain 70 meV per Ir on leaving the crystal's symmetry, under which the electrons share a degenerate level's orbitals equally. That comes from filling some of those orbitals rather than others, together with the distortion, and mostly from the filling if the atoms hardly move. The comparison of the orders allows for it.", "A distortion to a lower symmetry strains the crystal by up to 1.1% and shifts atoms by up to 0.06 Å, which is averaged out in the structure that is given. Before that averaging, Ir has 6 O (2 at 1.92, 2 at 2.00 and 2 at 2.01 Å).", "Without a U, the gap in r²SCAN of a compound with moments on an open d shell can be several times too narrow.", "By the formula's charges, its Ir has four 5d electrons, and in an octahedron spin–orbit coupling usually leaves such an ion with no moment (J = 0). So the real crystal may well have no moments on Ir, and no order of them. In our tests K₂OsBr₆ and Ba₂YIrO₆ kept their moments even with the coupling, though both are really non-magnetic (Warzanowski et al., doi:10.1103/PhysRevB.108.125120, 2023; and Hammerath et al., arXiv:1707.06027, 2017)."]}}